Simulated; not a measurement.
{"molecule": "GeCl3(SMe)", "what": "The cross section and rate for the ionisation of trichloro(methanethiolato)germane by electrons, with its polarisability, in the gas", "formula": "CH3Cl3GeS", "ligands": {"SMe": "methanethiolato"}, "about": "Each species is calculated as one molecule in vacuum, in its lowest form found. Molecules are chosen to fill series, and some have never been made.", "series": ["The ions of MCl3(SMe), in the gas", "The ions of Ge(SMe)X3, in the gas", "The ions of GeCl3X, in the gas", "The ions of GeCl₄₋ₙ(SMe)ₙ, in the gas"], "method": {"structure": "The lowest form found of the neutral, a singlet, from starts that the learned potential OrbMol-v2 proposed. It was relaxed in ωB97X-D3(BJ), in PySCF.", "cross_section": "The binary-encounter-Bethe (BEB) model of Kim and Rudd (Phys. Rev. A 50, 3954), a formula with no fitted constant, on the binding and kinetic energies of Hartree–Fock orbitals from PySCF 2.15.1. Those are in def2-TZVP. The level with the largest share (95%) of the orbital that ωB97X-D3(BJ)'s ion lacks is moved to ωB97M-V's vertical ionisation energy, as is any that lies above that, and the others keep Hartree–Fock's energies, which are often too deep. The rates depend strongly on those levels, so they're rougher than the peak. It's the total over all the ions that a collision gives, but leaves out excitation followed by autoionisation. Orbitals of like energies are listed together. Atoms beyond Ne have that basis uncontracted, and SBKJC core potentials, after Huo and Kim (Chem. Phys. Lett. 319, 576). Ionisation from those cores is left out.", "on_G₀W₀'s_levels": "The same sum, on ωB97X-D3(BJ)'s orbitals in that basis, with their binding energies from PySCF's G₀W₀ (density-fitted, by analytic continuation), and with no level moved. Each estimates a band of the photoelectron spectrum, without spin–orbit coupling, though beyond about 20 eV a real band often breaks up into satellites. Levels that DFT puts deeper than 40 eV only keep DFT's energies, and are marked so. A level's make-up is Löwdin's, in the free atoms' orbitals.", "dipole_and_polarisability": "ωB97M-V without its VV10 term, in PySCF, with all electrons in x2c-TZVPPall and diffuse functions. The polarisability is the electronic part alone, from the dipole in small static fields."}, "checks_against_measurements": ["On 13 measured peak cross sections of main-group molecules (etchants, CO2 and halides of Si, Ga, Ge and Sn), BEB on Hartree–Fock's levels is off by a mean of 1.54 Å² (20.6%), and it misses the limits that were set beforehand (20% in values, 50% in their differences, and 85% of those with the right sign). Its mean signed error is -9.8%, and its largest is 3.71 Å². Its differences between related molecules are 38% off, and 10 of the 11 that are clearly not zero have the right sign. On those 13, BEB on G₀W₀'s levels is off by 22.7%, and misses the limits too. On 7 more (alcohols, oxides of nitrogen and C2H2), which are too few to judge, the two are off by 12.5% and 20.6%, or 16.1% and 19.5% with a rough value for SiMe4.", "The rates, and the cross sections away from the peak, aren't checked.", "On 240 measured photoelectron bands up to 20 eV, of 50 small closed-shell molecules with no metal (matched in order), G₀W₀ is off by a mean of 0.24 eV (1.6%) and at most 1.0 eV, which passes the limit of 3% that was set beforehand. On 58 measured first bands of closed shells, many with heavy atoms, G₀W₀ is off by a mean of 0.15 eV (1.3%) and at most 0.5 eV, which passes the limit of 3% that was set beforehand. Radicals' aren't checked.", "On 16 measured polarisabilities (of hydrides, halides, three metallocenes and OsO4), ωB97M-V is off by a mean of 0.31 Å³ (3.6%), which passes the limit of 6% that was set beforehand, as do its trends. It had no case like this one, so this counts as unchecked."], "vertical_ionisation_energy_eV": {"ωB97M-V": 9.83, "PBE0-D3(BJ)": 9.69, "r²SCAN-D4": 9.6, "B2GP-PLYP-D3(BJ)": 9.79, "CCSD(T)": 9.9}, "Hartree–Fock_orbitals_[binding_eV,kinetic_eV,electrons]": [[10.6, 20.6, 2, "moved to the ionisation energy"], [12.1, 22.4, 2], [12.8, 24.4, 6], [13.4, 23.3, 4], [13.8, 22.6, 2], [14.7, 22.8, 2], [15.4, 20.9, 4], [16.9, 24.3, 4], [19.4, 17.3, 2], [24.2, 23.3, 2], [28.9, 22.5, 2], [29.9, 14.7, 4], [31.1, 12.2, 2], [307.0, 435.9, 2]], "BEB_cross_section_Å²": {"10 eV": 0.0295, "12 eV": 0.388, "15 eV": 2.06, "20 eV": 6.33, "30 eV": 12.2, "50 eV": 16.9, "70 eV": 17.7, "100 eV": 17.0, "200 eV": 13.1, "500 eV": 7.47, "1000 eV": 4.47}, "its_peak": {"eV": 70, "Å²": 17.7}, "BEB_rate_coefficient_for_Maxwellian_electrons_m³_per_s": {"kT = 2 eV": {"value": 3.2e-16, "with_the_methods'_highest_and_lowest_ionisation_energies": [3.1e-16, 3.5e-16]}, "kT = 3 eV": {"value": 3e-15, "with_the_methods'_highest_and_lowest_ionisation_energies": [3e-15, 3.1e-15]}, "kT = 5 eV": {"value": 2.2e-14, "with_the_methods'_highest_and_lowest_ionisation_energies": [2.2e-14, 2.2e-14]}, "kT = 10 eV": {"value": 1.2e-13, "with_the_methods'_highest_and_lowest_ionisation_energies": [1.2e-13, 1.2e-13]}}, "on_G₀W₀'s_levels": {"G₀W₀_levels_[binding_eV,kinetic_eV,electrons,make-up]": [[10.1, 21.1, 2, "84% S 3p"], [11.5, 23.0, 2, "44% Cl 3p, 43% S 3p"], [12.0, 24.7, 4, "98% Cl 3p"], [12.1, 24.5, 2, "98% Cl 3p"], [12.6, 23.2, 4, "96% Cl 3p"], [13.0, 22.8, 2, "46% Cl 3p, 27% S 3p"], [13.8, 23.7, 2, "44% Cl 3p"], [14.5, 21.1, 4, "64% Cl 3p"], [15.8, 24.1, 4, "50% C 2p, 27% H 1s"], [17.9, 17.5, 2, "37% Cl 3p, 23% Ge 4s"], [21.4, 24.8, 2, "27% S 3s, 22% C 2s"], [24.9, 21.9, 2, "34% S 3s, 28% C 2s"], [25.2, 14.9, 4, "86% Cl 3s"], [26.4, 11.9, 2, "68% Cl 3s, 20% Ge 4s"], [280.9, 435.5, 2, "99% C 1s", "DFT's"]], "BEB_cross_section_Å²": {"12 eV": 0.387, "15 eV": 2.81, "20 eV": 7.7, "30 eV": 14.3, "50 eV": 19.2, "70 eV": 19.8, "100 eV": 18.8, "200 eV": 14.4, "500 eV": 8.14, "1000 eV": 4.86}, "its_peak": {"eV": 67, "Å²": 19.8}, "BEB_rate_coefficient_for_Maxwellian_electrons_m³_per_s": {"kT = 2 eV": 4e-16, "kT = 3 eV": 3.7e-15, "kT = 5 eV": 2.6e-14, "kT = 10 eV": 1.4e-13}, "agreement": "Its first level, at 10.07 eV, is 2% above ωB97M-V's vertical ionisation energy. Its peak is 12% above that on Hartree–Fock's levels, and its rate at kT = 3 eV is 24% above theirs."}, "in_ωB97M-V": {"dipole_moment_D": 2.38, "mean_polarisability_Å³": 15.6}, "atoms_in_ωB97X-D3(BJ)_Å": "Ge 0.000 0.000 0.000; Cl 2.050 -0.031 -0.521; Cl -0.667 2.019 0.079; Cl -0.230 -0.765 1.972; C -2.764 -0.936 -0.719; S -1.113 -1.161 -1.448; H -3.042 0.116 -0.707; H -3.454 -1.483 -1.360; H -2.803 -1.353 0.287", "run_times": ["ωB97X-D3(BJ) relaxations of a neutral species, with its vibrations, and its single points in four functionals and with spin–orbit coupling, and its ions at that structure, its Hartree–Fock orbitals and its dipole in small fields, in PySCF (9 atoms): 763 s on 8 vCPUs (AMD EPYC).", "ωB97X-D3(BJ) single points of a neutral and its cation, with the neutral's Hartree–Fock orbitals and G0W0 levels, in PySCF (9 atoms): 149 s on 4 vCPUs (Intel Xeon)."]}